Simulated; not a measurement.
{"formula": "Ca3Pd7Si4", "space_group": "C2/m", "property": "Bader charges", "method": {"name": "r²SCAN, with Bader's analysis of the density", "program": "our DFT code", "known_error": "In our tests on over 100 crystals, our DFT code's and VASP's mean charges of an element differed by 0.01 e in the median, and by about 0.3 e at most, in perchlorates, where our DFT code's match a calculation with all the electrons."}, "notes": ["Sites are numbered by element in the order of the structure's list, and are given only where an element's atoms differ by 0.05 e or more.", "A Bader charge is not an oxidation state: in a salt it's usually smaller, and in an alloy it also counts how the atoms share the space.", "Our own script averages the atoms' charges, and gives any maximum of the density on a bond between two like atoms of a non-metal or metalloid to those atoms.", "Electrons between the atoms, as in an electride, count as an atom's unless the density has a maximum there."], "values": {"mean_charges_e": {"Ca": 1.39, "Pd": -0.73, "Si": 0.23}, "charges_of_unlike_sites_e": {"Pd1": -0.67, "Pd2": -0.77, "Pd3": -0.75, "Pd4": -0.69, "Si1": 0.2, "Si2": 0.25}, "mean_basin_volumes_Å3": {"Ca": 12.4, "Pd": 20.1, "Si": 15.5}}, "structure": {"cell": {"a": 15.56, "b": 4.028, "c": 9.395, "beta": 125.49}, "sites": [["Ca", "2a", 0, 0, 0], ["Ca", "4i", 0.3309, 0, 0.3362], ["Pd", "2c", 0, 0, 0.5], ["Pd", "4i", 0.1702, 0, 0.4193], ["Pd", "4i", 0.3038, 0, 0.958], ["Pd", "4i", 0.4944, 0, 0.7307], ["Si", "4i", 0.1124, 0, 0.8322], ["Si", "4i", 0.3343, 0, 0.7245]], "relaxed_in": "r²SCAN", "starting_structure": "a calculated one from the Alexandria database"}, "ground_state": {"method": "r²SCAN", "program": "our DFT code", "energy_above_hull_meV_per_atom": 42, "magnetic_order": "none"}, "run_times": {"this_property": ["Our DFT code, r²SCAN single point with Bader charges (14 atoms, 384 k-points): 24 s on 16 vCPUs (AMD EPYC)."]}}